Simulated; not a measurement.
{"material": "Ag(001) on TaN-ended TaN(0001) (ε-TaN structure)", "family": "metal films on conducting carbides and nitrides", "design": {"metal": "Ag(001)", "substrate": "epsilon-TaN(0001):TaN"}, "interface": "Ag(001) on TaN-ended TaN(0001) (ε-TaN structure)", "metal_structure": "fcc", "model": "A clean film on a clean face, at 0 K. It is strained to a common cell with at least six of its atoms to a layer, and never to a smaller one or a multiple of that, even where the two lattices match, so it usually meets the face at many different sites. The work of adhesion is the work to part them, or twice the metal's surface energy if that is less. The contact angle follows from it by the Young–Dupré equation.", "method": "r²SCAN+rVV10 with PAW at 450 eV, in the DFT code. The learned potential PET-MAD searched for the face's reconstruction and the film's placing, and DFT relaxed the lowest that it found, with the ceramic's lower half held and the film's outer layers rigid. There is no dipole correction. Each material's crystal and surface energy, and an insulator's band edges, were calculated once beforehand, and aren't among this design's timed runs.", "check_against_measurements": {"summary": "The work of adhesion was compared with published wetting, mostly read at second hand (Samsonov 1980, Xiao 1996, Nicholas 1998, Frage 2002, and others). Nearly all is of liquid drops, whose works were divided by 0.78, the median ratio of the liquids' measured tensions to the calculated surface energies. Only six pairs on these crystals were scored, too few for a verdict. Changes between Ag, Cu, Co and Ni on TiN were 0.89 J/m² off, against 1.68 for predicting none. The one change of substrate was 2.7 J/m² off, against a single doubtful angle for Co on ZrN, so the least change is supported only for a change of metal. On TiN and TiC, Ag, Cu, Co and Sn came out 0.5 to 1.2 J/m² too high. Pairs that reacted in the laboratory or were disputed were left out, though some are allowed here, such as Co on TiC. The angle was not scored, and the height is unchecked. Those six are all on the rock salt structure. Two that were found later, Cu on Mo₂C and Ag on Ti₂SnC, were missed by 0.1 and 0.2 J/m². The second was calculated to wet fully, so its value is just twice silver's surface energy. The other structures are unchecked, as are films of Sb, Bi and compounds.", "properties": {"work of adhesion": {"bar": "missed, with an error in a change of 1.30 J/m² where at most 0.45 was allowed, on 4 independent changes where 8 were needed", "least_change_taken_as_resolved": "1.5 J/m²"}}}, "known_limit": "The work to part is the strained film's, while the metal's surface energy is the unstrained one. The contact angle, the cap on the work of adhesion and any interface energy therefore mix the two, and may be biased where the strain changes the film's area by over 5%, as it does in this cell. The size of that bias wasn't calculated.", "warnings": ["This face's ending names its highest atoms, or an ionic crystal's highest cation, which needn't make up its whole outer plane."], "work_of_adhesion_J_per_m2": 1.57, "work_to_part_J_per_m2": 1.57, "work_to_part_before_sides_relax_J_per_m2": 1.78, "work_to_part_by_PET_MAD_J_per_m2": 1.02, "given_back_as_sides_relax_J_per_m2": {"film": 0.13, "ceramic": 0.08}, "contact_angle_degrees": 78, "metal_surface_energy_J_per_m2": 1.29, "ceramic_surface_energy_mean_of_both_faces_J_per_m2": 3.96, "first_layer_above_highest_ceramic_atom_angstrom": 2.34, "first_layer_to_nearest_ceramic_atom": {"Ag–Ta": {"least_angstrom": 2.75, "mean_angstrom": 3.04, "film_atoms": 15, "film_atoms_near_the_least": 10, "near_means_within_angstrom": 0.35}, "Ag–N": {"least_angstrom": 2.28, "mean_angstrom": 2.46, "film_atoms": 15, "film_atoms_near_the_least": 13, "near_means_within_angstrom": 0.35}}, "in_the_top_angstrom_of_a_cell_of_the_bare_face": "1 Ta and 3 N", "area_angstrom2": 116.6, "film_principal_strains": [-0.0137, -0.051], "angle_as_laid_between_film_shortest_in_plane_bond_and_face_shortest_repeat_degrees": 12.2, "k_mesh": [3, 2, 1], "crystals": ["TaN is indexed in P-62m, with a = 5.189 Å, c = 2.904 Å, as DFT relaxed it. It started from the Crystallography Open Database's entry 2106407, which PET-MAD relaxed first."], "structure_relaxed_by_PET_MAD": {"cell_angstrom": [[7.784, 4.494, 0.0], [-10.378, 8.988, 0.0], [0.0, 0.0, 27.023]], "elements": ["Ta", "Ta", "Ta", "Ta", "Ta", "N", "N", "N", "N", "N", "N", "N", "N", "N", "N", "N", "N", "N", "N", "N", "Ta", "Ta", "Ta", "Ta", "Ta", "Ta", "Ta", "Ta", "Ta", "Ta", "Ta", "Ta", "Ta", "Ta", "Ta", "N", "N", "N", "N", "N", "N", "N", "N", "N", "N", "N", "N", "N", "N", "N", "Ta", "Ta", "Ta", "Ta", "Ta", "Ta", "Ta", "Ta", "Ta", "Ta", "Ta", "Ta", "Ta", "Ta", "Ta", "N", "N", "N", "N", "N", "N", "N", "N", "N", "N", "N", "N", "N", "N", "N", "Ta", "Ta", "Ta", "Ta", "Ta", "Ta", "Ta", "Ta", "Ta", "Ta", "Ag", "Ag", "Ag", "Ag", "Ag", "Ag", "Ag", "Ag", "Ag", "Ag", "Ag", "Ag", "Ag", "Ag", "Ag", "Ag", "Ag", "Ag", "Ag", "Ag", "Ag", "Ag", "Ag", "Ag", "Ag", "Ag", "Ag", "Ag", "Ag", "Ag", "Ag", "Ag", "Ag", "Ag", "Ag", "Ag", "Ag", "Ag", "Ag", "Ag", "Ag", "Ag", "Ag", "Ag", "Ag", "Ag", "Ag", "Ag", "Ag", "Ag", "Ag", "Ag", "Ag", "Ag", "Ag", "Ag", "Ag", "Ag", "Ag", "Ag"], "positions_angstrom": [[-5.154, 8.993, 12.762], [-2.615, 4.507, 12.733], [0.01, 8.998, 12.746], [-0.012, -0.034, 12.755], [2.582, 4.476, 12.716], [-3.204, 8.988, 12.636], [-0.686, 4.488, 12.594], [1.945, 9.004, 12.619], [-8.468, 8.992, 12.57], [4.517, 4.466, 12.615], [-3.573, 6.205, 12.637], [-0.98, 1.644, 12.62], [1.63, 6.161, 12.607], [-0.952, 10.672, 12.615], [-6.165, 10.63, 12.574], [-6.145, 7.356, 12.554], [4.215, 7.308, 12.632], [-0.945, 7.317, 12.603], [-3.589, 11.765, 12.635], [1.599, 2.801, 12.62], [-5.185, 6.004, 11.33], [5.177, 5.98, 11.346], [0.003, 5.983, 11.344], [-2.587, 10.484, 11.34], [2.581, 1.498, 11.325], [-2.582, 7.492, 11.339], [-0.02, 2.989, 11.341], [2.594, 7.488, 11.345], [-7.785, 7.496, 11.333], [5.181, 2.986, 11.334], [-5.182, 8.99, 9.752], [-2.597, 4.495, 9.763], [0.004, 8.989, 9.76], [-0.006, -0.003, 9.758], [2.591, 4.492, 9.761], [-3.162, 8.99, 9.821], [-0.575, 4.493, 9.817], [2.026, 8.991, 9.822], [-8.362, 8.99, 9.812], [4.614, 4.492, 9.818], [-3.603, 6.248, 9.818], [-1.015, 1.744, 9.823], [1.584, 6.244, 9.816], [-1.007, 10.737, 9.817], [-6.202, 10.732, 9.813], [-6.198, 7.246, 9.81], [4.176, 7.236, 9.823], [-1.006, 7.238, 9.817], [-3.608, 11.728, 9.821], [1.574, 2.743, 9.819], [-5.189, 5.992, 8.369], [5.189, 5.992, 8.369], [0.0, 5.992, 8.369], [-2.594, 10.486, 8.369], [2.594, 1.498, 8.369], [-2.594, 7.49, 8.369], [0.0, 2.996, 8.369], [2.594, 7.49, 8.369], [-7.784, 7.49, 8.369], [5.189, 2.996, 8.369], [-5.189, 8.988, 6.877], [-2.595, 4.494, 6.877], [-0.0, 8.988, 6.877], [-0.0, 0.001, 6.877], [2.594, 4.494, 6.877], [-3.161, 8.988, 6.921], [-0.566, 4.495, 6.921], [2.028, 8.988, 6.921], [-8.35, 8.988, 6.921], [4.623, 4.495, 6.921], [-3.609, 6.251, 6.923], [-1.014, 1.757, 6.923], [1.58, 6.251, 6.923], [-1.014, 10.745, 6.923], [-6.204, 10.745, 6.923], [-6.204, 7.231, 6.92], [4.174, 7.231, 6.92], [-1.015, 7.231, 6.92], [-3.61, 11.725, 6.92], [1.58, 2.737, 6.92], [-5.188, 5.993, 5.5], [5.19, 5.993, 5.5], [0.0, 5.993, 5.5], [-2.594, 10.487, 5.5], [2.595, 1.499, 5.5], [-2.597, 7.49, 5.5], [-0.002, 2.997, 5.5], [2.592, 7.49, 5.5], [-7.786, 7.49, 5.5], [5.187, 2.997, 5.5], [8.377, 7.755, 15.009], [6.295, 5.875, 15.054], [11.936, 8.477, 15.128], [6.188, 9.427, 15.307], [4.095, 7.516, 15.088], [9.747, 10.203, 15.21], [4.018, 11.153, 14.954], [1.913, 9.229, 15.058], [7.55, 11.841, 15.128], [2.051, 13.093, 15.392], [-0.153, 11.117, 15.064], [5.434, 13.623, 15.01], [10.471, 5.944, 14.848], [-2.031, 13.067, 15.407], [3.636, 15.682, 14.978], [10.109, 8.046, 17.254], [8.293, 5.97, 17.347], [6.203, 3.947, 17.291], [7.993, 9.808, 17.368], [6.151, 7.612, 17.343], [4.115, 5.728, 17.312], [5.842, 11.556, 17.296], [4.043, 9.406, 17.259], [2.01, 7.5, 17.326], [3.862, 13.391, 17.376], [1.957, 11.137, 17.289], [-0.114, 9.231, 17.23], [1.809, 15.265, 17.22], [-0.034, 13.068, 17.323], [-2.139, 11.038, 17.294], [8.074, 7.864, 19.486], [6.172, 5.767, 19.486], [12.053, 8.163, 19.486], [5.999, 9.661, 19.486], [4.096, 7.564, 19.486], [9.977, 9.961, 19.486], [3.923, 11.459, 19.486], [2.021, 9.362, 19.486], [7.901, 11.758, 19.486], [1.848, 13.256, 19.486], [-0.055, 11.159, 19.486], [5.826, 13.556, 19.486], [10.15, 6.066, 19.486], [-2.131, 12.957, 19.486], [3.75, 15.354, 19.486], [10.064, 8.014, 21.523], [8.161, 5.916, 21.523], [6.258, 3.819, 21.523], [7.988, 9.811, 21.523], [6.085, 7.714, 21.523], [4.183, 5.617, 21.523], [5.912, 11.609, 21.523], [4.01, 9.512, 21.523], [2.107, 7.414, 21.523], [3.837, 13.406, 21.523], [1.934, 11.309, 21.523], [0.031, 9.212, 21.523], [1.761, 15.204, 21.523], [-0.142, 13.107, 21.523], [-2.044, 11.01, 21.523]]}, "structure_relaxed_by_DFT": {"cell_angstrom": [[7.784, 4.494, 0.0], [-10.378, 8.988, 0.0], [0.0, 0.0, 27.023]], "elements": ["Ta", "Ta", "Ta", "Ta", "Ta", "N", "N", "N", "N", "N", "N", "N", "N", "N", "N", "N", "N", "N", "N", "N", "Ta", "Ta", "Ta", "Ta", "Ta", "Ta", "Ta", "Ta", "Ta", "Ta", "Ta", "Ta", "Ta", "Ta", "Ta", "N", "N", "N", "N", "N", "N", "N", "N", "N", "N", "N", "N", "N", "N", "N", "Ta", "Ta", "Ta", "Ta", "Ta", "Ta", "Ta", "Ta", "Ta", "Ta", "Ta", "Ta", "Ta", "Ta", "Ta", "N", "N", "N", "N", "N", "N", "N", "N", "N", "N", "N", "N", "N", "N", "N", "Ta", "Ta", "Ta", "Ta", "Ta", "Ta", "Ta", "Ta", "Ta", "Ta", "Ag", "Ag", "Ag", "Ag", "Ag", "Ag", "Ag", "Ag", "Ag", "Ag", "Ag", "Ag", "Ag", "Ag", "Ag", "Ag", "Ag", "Ag", "Ag", "Ag", "Ag", "Ag", "Ag", "Ag", "Ag", "Ag", "Ag", "Ag", "Ag", "Ag", "Ag", "Ag", "Ag", "Ag", "Ag", "Ag", "Ag", "Ag", "Ag", "Ag", "Ag", "Ag", "Ag", "Ag", "Ag", "Ag", "Ag", "Ag", "Ag", "Ag", "Ag", "Ag", "Ag", "Ag", "Ag", "Ag", "Ag", "Ag", "Ag", "Ag"], "positions_angstrom": [[-5.156, 9.004, 12.576], [-2.626, 4.504, 12.564], [0.009, 9.01, 12.568], [-0.025, -0.01, 12.567], [2.578, 4.487, 12.555], [-3.191, 8.999, 12.595], [-0.686, 4.504, 12.594], [1.962, 9.007, 12.598], [-8.459, 9.001, 12.578], [4.528, 4.475, 12.596], [-3.574, 6.216, 12.582], [-1.007, 1.68, 12.601], [1.615, 6.176, 12.598], [-0.956, 10.701, 12.597], [-6.184, 10.661, 12.571], [-6.152, 7.344, 12.575], [4.195, 7.298, 12.601], [-0.954, 7.316, 12.588], [-3.59, 11.766, 12.598], [1.582, 2.807, 12.592], [-5.194, 6.014, 11.345], [5.166, 5.985, 11.353], [-0.006, 5.992, 11.352], [-2.581, 10.497, 11.344], [2.571, 1.501, 11.337], [-2.58, 7.499, 11.34], [-0.034, 2.997, 11.352], [2.584, 7.49, 11.352], [-7.78, 7.508, 11.35], [5.176, 2.99, 11.341], [-5.181, 8.993, 9.748], [-2.602, 4.495, 9.751], [0.003, 8.993, 9.751], [-0.009, -0.0, 9.754], [2.587, 4.493, 9.75], [-3.15, 8.992, 9.806], [-0.574, 4.493, 9.805], [2.03, 8.992, 9.808], [-8.355, 8.992, 9.802], [4.618, 4.49, 9.804], [-3.611, 6.259, 9.805], [-1.025, 1.759, 9.81], [1.574, 6.252, 9.805], [-1.011, 10.753, 9.805], [-6.21, 10.743, 9.803], [-6.202, 7.24, 9.8], [4.168, 7.228, 9.808], [-1.01, 7.232, 9.802], [-3.613, 11.72, 9.805], [1.569, 2.736, 9.807], [-5.189, 5.992, 8.369], [5.189, 5.992, 8.369], [0.0, 5.992, 8.369], [-2.594, 10.486, 8.369], [2.594, 1.498, 8.369], [-2.594, 7.49, 8.369], [0.0, 2.996, 8.369], [2.594, 7.49, 8.369], [-7.784, 7.49, 8.369], [5.189, 2.996, 8.369], [-5.189, 8.988, 6.877], [-2.595, 4.494, 6.877], [-0.0, 8.988, 6.877], [-0.0, 0.001, 6.877], [2.594, 4.494, 6.877], [-3.161, 8.988, 6.921], [-0.566, 4.495, 6.921], [2.028, 8.988, 6.921], [-8.35, 8.988, 6.921], [4.623, 4.495, 6.921], [-3.609, 6.251, 6.923], [-1.014, 1.757, 6.923], [1.58, 6.251, 6.923], [-1.014, 10.745, 6.923], [-6.204, 10.745, 6.923], [-6.204, 7.231, 6.92], [4.174, 7.231, 6.92], [-1.015, 7.231, 6.92], [-3.61, 11.725, 6.92], [1.58, 2.737, 6.92], [-5.188, 5.993, 5.5], [5.19, 5.993, 5.5], [0.0, 5.993, 5.5], [-2.594, 10.487, 5.5], [2.595, 1.499, 5.5], [-2.597, 7.49, 5.5], [-0.002, 2.997, 5.5], [2.592, 7.49, 5.5], [-7.786, 7.49, 5.5], [5.187, 2.997, 5.5], [8.645, 7.67, 14.848], [6.446, 5.914, 14.924], [11.986, 8.598, 14.943], [6.414, 9.296, 15.066], [4.181, 7.494, 14.948], [9.709, 10.303, 14.999], [4.125, 10.946, 14.85], [1.918, 9.134, 14.92], [7.442, 11.869, 14.926], [2.104, 12.892, 15.207], [-0.222, 10.937, 14.898], [5.246, 13.545, 14.861], [10.739, 5.918, 14.687], [-1.858, 13.096, 15.217], [3.708, 15.801, 14.82], [10.213, 8.038, 17.102], [8.364, 5.963, 17.177], [6.284, 3.958, 17.103], [8.062, 9.777, 17.193], [6.206, 7.602, 17.187], [4.17, 5.717, 17.156], [5.868, 11.495, 17.13], [4.106, 9.348, 17.104], [2.058, 7.474, 17.177], [3.866, 13.337, 17.235], [1.973, 11.043, 17.133], [-0.1, 9.162, 17.088], [1.902, 15.24, 17.026], [0.043, 13.045, 17.162], [-2.112, 11.008, 17.091], [8.116, 7.836, 19.306], [6.213, 5.739, 19.306], [12.094, 8.135, 19.306], [6.04, 9.633, 19.306], [4.137, 7.536, 19.306], [10.018, 9.933, 19.306], [3.964, 11.431, 19.306], [2.062, 9.334, 19.306], [7.943, 11.73, 19.306], [1.889, 13.228, 19.306], [-0.014, 11.131, 19.306], [5.867, 13.528, 19.306], [10.191, 6.038, 19.306], [-2.089, 12.929, 19.306], [3.792, 15.326, 19.306], [10.105, 7.986, 21.344], [8.202, 5.888, 21.344], [6.3, 3.791, 21.344], [8.029, 9.783, 21.344], [6.126, 7.686, 21.344], [4.224, 5.589, 21.344], [5.954, 11.581, 21.344], [4.051, 9.484, 21.344], [2.148, 7.386, 21.344], [3.878, 13.378, 21.344], [1.975, 11.281, 21.344], [0.073, 9.184, 21.344], [1.802, 15.176, 21.344], [-0.1, 13.079, 21.344], [-2.003, 10.982, 21.344]]}, "run_times": ["search of a film's placings with PET-MAD (150 atoms): 76 s on 16 vCPUs (Intel Xeon).", "r²SCAN+rVV10 relaxation of a slab, 5 runs (60 to 150 atoms): 59 to 816 s each on 16 vCPUs (Intel Xeon)."]}